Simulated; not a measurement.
{"formula": "ZrCoZn4", "space_group": "Pmma", "property": "Bader charges", "method": {"name": "r²SCAN, with Bader's analysis of the density", "program": "our DFT code", "known_error": "In our tests on over 100 crystals, our DFT code's and VASP's mean charges of an element differed by 0.01 e in the median, and by about 0.3 e at most, in perchlorates, where our DFT code's match a calculation with all the electrons."}, "notes": ["Sites are numbered by element in the order of the structure's list, and are given only where an element's atoms differ by 0.05 e or more.", "A Bader charge is not an oxidation state: in a salt it's usually smaller, and in an alloy it also counts how the atoms share the space.", "Our own script averages the atoms' charges, and gives any maximum of the density on a bond between two like atoms of a non-metal or metalloid to those atoms.", "Electrons between the atoms, as in an electride, count as an atom's unless the density has a maximum there.", "The remaining notes are on the crystal's structure and ground state.", "r²SCAN puts the magnetic metals Cr, Fe and Co too low in energy beside many of their compounds, so one that has been made can seem unstable, most of all where that element is among its competing phases.", "r²SCAN can give a metal moments that are too large, or that the real one lacks, and can choose the wrong order."], "structure": {"cell": {"a": 6.791, "b": 4.043, "c": 6.499}, "sites": [["Zr", "2e", 0.25, 0, 0.385], ["Co", "2e", 0.25, 0, 0.7569], ["Zn", "2a", 0, 0, 0], ["Zn", "2f", 0.25, 0.5, 0.0448], ["Zn", "4j", 0.0562, 0.5, 0.6865]], "relaxed_in": "r²SCAN", "starting_structure": "a calculated one from the Alexandria database"}, "values": {"mean_charges_e": {"Zr": 1.48, "Co": -0.68, "Zn": -0.2}, "charges_of_unlike_sites_e": {"Zn1": -0.11, "Zn2": -0.15, "Zn3": -0.27}, "mean_basin_volumes_Å3": {"Zr": 15.4, "Co": 14.2, "Zn": 14.9}}, "ground_state": {"method": "r²SCAN", "program": "our DFT code", "energy_above_hull_meV_per_atom": 58, "magnetic_order": "antiferromagnetic"}, "run_times": {"this_property": ["Our DFT code, r²SCAN single point with Bader charges (24 atoms, 256 k-points, spin-polarised): 2.1 min on 16 vCPUs (AMD EPYC)."]}}